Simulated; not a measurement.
{"formula": "AlAsO3", "space_group": "R-3", "property": "lattice thermal conductivity", "of": {"temperature_K": 300}, "method": {"name": "the phonons' Boltzmann equation with three-phonon, four-phonon and isotope scattering, and wave-like tunnelling between branches, on forces from r²SCAN+rVV10", "program": "The DFT code, phono3py 4.13 and FourPhonon 1.3, with our own scripts for the force constants", "known_error": "In our test of r²SCAN+rVV10 near 300 K on 14 crystals of layers or chains, and none of molecules, it was typically a factor of 1.4 from the measured value, and mostly too high."}, "notes": ["The conductivity is a mean over directions, for the perfect lattice as it is at 0 K, whether or not that survives to this temperature.", "The force constants were fitted to the forces in 142 randomly displaced supercells, with Born charges found by perturbation theory with r²SCAN.", "The strongest bonds set the cubic forces' share, which says little of a loosely held atom.", "The carriers' medians are weighted by the heat that each mode carries, and that of the free path needn't be the product of the other two. These medians follow whichever modes still carry the heat, so more scattering can raise them.", "Branches are counted from the lowest at each wavevector.", "The phonons' mesh has 1,089 wavevectors, and a listed mode's share of the heat is that of all its equivalent wavevectors together. The modes nearest Γ also stand for the longer waves that the mesh misses, so their shares, and those of the lowest frequencies, depend on the mesh.", "Tunnelling between branches is in the conductivity, and is left out of the shares of the heat and of the medians.", "The grains' walls are taken to scatter every phonon.", "The crystal is taken as perfectly ordered, and any mixing of its elements on one kind of site, as in a solid solution, would usually lower the conductivity, and greatly if their masses differ widely.", "Wavevectors q are in the reciprocal axes of the conventional cell.", "The remaining notes are on the crystal's structure and ground state.", "The gap in r²SCAN+rVV10 is typically 20 to 30% too narrow, by our tests."], "caution": "Some of these results are doubtful; see the notes after them.", "values": {"conductivity_W_per_m_K": 38, "conductivity_by_axis_W_per_m_K": null, "isotopically_pure_conductivity_W_per_m_K": 38, "conductivity_in_100_nm_grains_W_per_m_K": 15, "frequency_below_which_heat_is_carried_in_100_nm_grains_cm-1": {"50%": 102, "90%": 314}, "percent_of_heat_by_the_lowest_three_branches_in_100_nm_grains": 78, "lattice_thermal_diffusivity_mm2_per_s": 16, "isochoric_heat_capacity_MJ_per_m3_K": 2.32, "heat_carriers": {"median_free_path_nm": 160, "median_speed_km_per_s": 4.7, "median_lifetime_ps": 27, "percent_of_heat_capacity_that_carries_half_the_heat": 1.2}, "frequency_below_which_heat_is_carried_cm-1": {"50%": 70, "90%": 186}, "percent_of_heat_by_frequency_cm-1": {"0 to 50": 21, "50 to 100": 44, "100 to 150": 23, "150 to 200": 3, "200 to 250": 2, "250 to 300": 3, "over 300": 5}, "percent_of_heat_by_branch": {"1": 22, "2": 26, "3": 42, "4": 1, "5": 0, "6": 1, "7 to 30": 8}, "modes_that_carry_the_most_heat": [{"branch": 3, "at": "q = (1/11, 0, 0)", "equivalent_wavevectors": 6, "frequency_cm-1": 60, "speed_km_per_s": 8.0, "lifetime_ps": 70, "percent_of_heat": 4.8}, {"branch": 3, "at": "q = (1/11, 0, 1/3)", "equivalent_wavevectors": 6, "frequency_cm-1": 61, "speed_km_per_s": 7.8, "lifetime_ps": 65, "percent_of_heat": 3.5}, {"branch": 3, "at": "q = (0, 1/11, 1/3)", "equivalent_wavevectors": 6, "frequency_cm-1": 61, "speed_km_per_s": 7.8, "lifetime_ps": 65, "percent_of_heat": 3.5}, {"branch": 2, "at": "q = (1/11, 0, 0)", "equivalent_wavevectors": 6, "frequency_cm-1": 37, "speed_km_per_s": 5.0, "lifetime_ps": 89, "percent_of_heat": 2.5}, {"branch": 3, "at": "q = (1/11, 0, 2/3)", "equivalent_wavevectors": 6, "frequency_cm-1": 63, "speed_km_per_s": 7.5, "lifetime_ps": 55, "percent_of_heat": 2.1}, {"branch": 3, "at": "q = (0, 1/11, 2/3)", "equivalent_wavevectors": 6, "frequency_cm-1": 62, "speed_km_per_s": 7.5, "lifetime_ps": 52, "percent_of_heat": 2.0}, {"branch": 3, "at": "q = (0, 0, 1/3)", "equivalent_wavevectors": 2, "frequency_cm-1": 17, "speed_km_per_s": 2.8, "lifetime_ps": 880, "percent_of_heat": 2.0}, {"branch": 2, "at": "q = (0, 1/11, 1/3)", "equivalent_wavevectors": 6, "frequency_cm-1": 39, "speed_km_per_s": 5.0, "lifetime_ps": 91, "percent_of_heat": 2.0}], "heat_capacity_weighted_anharmonic_linewidth_percent_of_frequency": 0.89, "cubic_forces_at_classical_thermal_displacements_percent_of_harmonic": 13, "four_phonon_percent_of_heat_carrying_phonons_scattering": 2, "tunnelling_percent_of_conductivity": 1}, "structure": {"cell": {"a": 4.748, "c": 18.953}, "sites": [["Al", "6c", 0, 0, 0.1668], ["As", "6c", 0, 0, 0.4013], ["O", "18f", 0.0004, 0.3375, 0.5548]], "relaxed_in": "r²SCAN+rVV10", "starting_structure": "a calculated one from the Alexandria database"}, "ground_state": {"method": "r²SCAN+rVV10", "program": "dft", "energy_above_hull_meV_per_atom": 1, "magnetic_order": "none"}, "notes_on_the_results": {"notes": ["The values by direction aren't settled, since the mesh of phonons is too coarse for them.", "The conductivity would be 3% higher without four-phonon scattering, and 12% lower in the relaxation-time approximation.", "Our own correction for the longest sound waves, which phono3py's mesh samples poorly, gives 10% of the conductivity.", "By the fitted force constants, the lowest optical mode at Γ is 193 cm⁻¹, moving the atoms mostly perpendicular to c, with 88% of its kinetic energy on As and 12% on O; and the lowest mode of the waves that double the cell, at q = (0, 0, 3/2), is 26 cm⁻¹, moving the atoms mostly perpendicular to c, with 50% of its kinetic energy on As, 32% on O and 18% on Al. Under 40 cm⁻¹ the fit can be off by tens of cm⁻¹, and can hide a weak instability. A mode can be low because its atoms are heavy, so these shares needn't show which atom is held most loosely.", "A separate calculation of its harmonic spectrum, by frozen waves, found no imaginary mode at its own wavevectors."]}, "run_times": {"this_property": ["Drawing of randomly displaced supercells: 2 s on 4 vCPUs (AMD EPYC).", "r²SCAN+rVV10 single point, 56 runs: from 6 s to 14 s (both of those: 50 atoms, 6 k-points) on 16 vCPUs (AMD EPYC), summing to 8.1 min.", "r²SCAN+rVV10 single point, 90 runs: from 8 s (30 atoms, 6 k-points) to 23 s (50 atoms, 4 k-points) on 4 vCPUs (AMD EPYC), summing to 21 min.", "r²SCAN DFPT permittivity and Born charges with their ground state (10 atoms, 81 k-points, further k-points of its own for the field's response): 7 s on 4 vCPUs (AMD EPYC 9R45).", "phono3py and FourPhonon, phonon Boltzmann transport with three-phonon scattering and randomly sampled four-phonon processes, after a fit of force constants to given forces (10 atoms, 1,089 three-phonon q-points): 8.7 min on 16 vCPUs (AMD EPYC).", "Together these used 5.8 vCPU-hours."]}}